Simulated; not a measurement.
{"formula": "Ca4PdO6", "space_group": "R-3c", "property": "Raman spectrum", "method": {"name": "harmonic modes at Γ, from force constants, Born charges and Raman tensors by perturbation theory in r²SCAN, with Placzek's formula for a powder's areas at 532 nm and 300 K, off resonance", "program": "The DFT code, with our own scripts for the modes, their symmetries and their areas", "known_error": "In our tests on 40 insulators, half of 110 measured Raman lines were met within 1.4%, and nine in ten within 7%; the line of largest area was the one that is measured strongest in 8 of 10 crystals (whose spectra we took from memory), and no efficiency was set against a measured one."}, "notes": ["Strongest means of largest area. Widths aren't calculated, and a narrow line may stand taller.", "Only a few kinds of bond are examined in naming a mode's motion, so it may also stretch others.", "The remaining notes are on the crystal's structure and ground state.", "In our tests on compounds of Rh, Ir, Pd, Pt or Au with oxygen or a halogen, the gap in r²SCAN was typically 30 to 50% narrower than HSE06's, which may itself be too wide."], "caution": "Some of these results are doubtful; see the notes after them.", "values": {"lines_allowed_by_symmetry": 14, "strongest_line_cm-1": 600, "strongest_line_percent_of_area": 42, "strongest_line_efficiency_1e-9_per_cm_per_sr": 1200, "total_efficiency_1e-9_per_cm_per_sr": 3000, "lines": [{"frequency_cm-1": 114, "symmetry": "Eg", "area_percent_of_strongest": 3, "kinetic_energy_and_motion": "Ca 70%, O 30%"}, {"frequency_cm-1": 153, "symmetry": "A1g", "area_percent_of_strongest": 2, "kinetic_energy_and_motion": "Ca 100%"}, {"frequency_cm-1": 166, "symmetry": "Eg", "area_percent_of_strongest": 5, "kinetic_energy_and_motion": "Ca 96%"}, {"frequency_cm-1": 220, "symmetry": "A1g", "area_percent_of_strongest": 4, "kinetic_energy_and_motion": "O 100%; turns PdO₆ groups"}, {"frequency_cm-1": 222, "symmetry": "Eg", "area_percent_of_strongest": 7, "kinetic_energy_and_motion": "Ca 83%, O 17%"}, {"frequency_cm-1": 256, "symmetry": "Eg", "area_percent_of_strongest": 8, "kinetic_energy_and_motion": "O 77%, Ca 23%; turns PdO₆ groups"}, {"frequency_cm-1": 290, "symmetry": "Eg", "area_percent_of_strongest": 2, "kinetic_energy_and_motion": "Ca 62%, O 38%"}, {"frequency_cm-1": 318, "symmetry": "Eg", "area_percent_of_strongest": 6, "kinetic_energy_and_motion": "O 53%, Ca 47%"}, {"frequency_cm-1": 367, "symmetry": "Eg", "area_percent_of_strongest": 6, "kinetic_energy_and_motion": "O 86%; bends PdO₆ groups"}, {"frequency_cm-1": 390, "symmetry": "Eg", "area_percent_of_strongest": 13, "kinetic_energy_and_motion": "O 96%; bends PdO₆ groups"}, {"frequency_cm-1": 449, "symmetry": "A1g", "area_percent_of_strongest": 4, "kinetic_energy_and_motion": "O 100%; bends PdO₆ groups"}, {"frequency_cm-1": 556, "symmetry": "Eg", "area_percent_of_strongest": 61, "kinetic_energy_and_motion": "O 100%; stretches Pd–O antisymmetrically"}, {"frequency_cm-1": 575, "symmetry": "Eg", "area_percent_of_strongest": 17, "kinetic_energy_and_motion": "O 99%; stretches Pd–O antisymmetrically"}, {"frequency_cm-1": 600, "symmetry": "A1g", "area_percent_of_strongest": 100, "kinetic_energy_and_motion": "O 100%; stretches Pd–O symmetrically"}], "optical_modes_by_where_symmetry_allows_them": {"Raman": "4A1g + 10Eg", "infrared": "6A2u + 11Eu", "neither Raman nor infrared": "5A1u + 6A2g"}, "mean_electronic_permittivity": 4.67}, "structure": {"cell": {"a": 9.28, "c": 11.182}, "sites": [["Ca", "6a", 0, 0, 0.25], ["Ca", "18e", 0.3662, 0, 0.25], ["Pd", "6b", 0, 0, 0], ["O", "36f", 0.0331, 0.1917, 0.3957]], "relaxed_in": "r²SCAN", "starting_structure": "a calculated one from the Materials Project"}, "ground_state": {"method": "r²SCAN", "program": "dft", "energy_above_hull_meV_per_atom": 0, "magnetic_order": "none"}, "notes_on_the_results": {"notes": ["In the vibration at 600 cm⁻¹, with the largest move of an atom taken as 0.1 Å, the first-order changes of length include +0.10 Å for Pd–O (2.02 Å long) and −0.10 to +0.03 Å for Ca–O (2.32 to 2.69 Å long, and changing most at 2.42).", "With a least direct gap of only 2.25 eV in r²SCAN, the Raman strengths are rough, and in our test a gap of 1.2 eV gave ZnO the wrong strongest line. They grow fast as a gap narrows, so any error in the gap shows in them, and a laser of 2.33 eV that is near the real gap, or above it, gives other strengths, by resonance.", "A separate calculation of its harmonic spectrum, by frozen waves, found no imaginary mode at its own wavevectors."]}, "run_times": {"this_property": ["r²SCAN DFPT Γ-point phonons, permittivity and Born charges with their ground state (22 atoms, 54 k-points, further k-points of its own for the field's response): 77 s on 16 vCPUs (AMD EPYC).", "r²SCAN DFPT Raman tensors and χ⁽²⁾ with their ground state (22 atoms, 4×4×4 k-mesh, further k-points of its own for the field's response): 81 s on 16 vCPUs (AMD EPYC).", "Together these used 42 vCPU-minutes."]}}